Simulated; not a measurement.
{"formula": "Mn3PdAl4", "space_group": "Pmmm", "property": "magnetic ground state among collinear orders", "method": {"name": "r²SCAN", "program": "dft", "known_error": "On metals of V to Ni other than oxides and halides in our tests, it told rightly whether a magnet has a net moment or is an antiferromagnet in 82 of 96, made strong magnets' net moments 14% too large on average, and gave moments to 13 of 22 that have no magnetic order. Its competing phases and elements may have used any of our builds. Put on one zero, their energies agreed within 0.13 meV per atom in nine of ten, but about one magnetic run in fifty ended in another state."}, "notes": ["The moments are spins alone, and a site's is that within a sphere whose radius is about 0.4 of its atom's shortest bond.", "A label such as Mn1 counts that element's sites, in the structure's order.", "Plain r²SCAN's moments in the antiferromagnetic metals that we tested were about right where the measured ones are large, but 1 to 2 μB too high where those are about 2 μB or less. Plain r²SCAN also gives moments, small or large, to many metals that have no magnetic order.", "r²SCAN's large moments on Mn made several metals' volumes over 5% too large in our tests."], "caution": "Some of these results are doubtful; see the notes after them.", "values": {"magnetic_order": "antiferromagnetic", "kind_of_order_is_decided_in_this_method": true, "net_moment_μB_per_formula_unit": 0.0, "site_moments_μB": {"Mn1": [3.14, -3.14], "Mn2": [3.15, -3.15], "Pd": [0.12, -0.12]}, "list_of_orders": [{"order": "the ground state's order (spins opposed in none of the Mn1–Mn2 pairs at 2.82 Å, all of the Mn1–Mn1 pairs at 3.42 Å and none of the Mn2–Mn2 pairs at 4.14 Å)", "energy_meV_per_magnetic_atom": -50}, {"order": "spins opposed in none of the Mn1–Mn2 pairs at 2.82 Å, all of the Mn1–Mn1 pairs at 3.42 Å and all of the Mn2–Mn2 pairs at 4.14 Å", "energy_meV_per_magnetic_atom": -11.6}, {"order": "parallel spins", "energy_meV_per_magnetic_atom": 0}, {"order": "spins opposed in all of the Mn1–Mn2 pairs at 2.82 Å, none of the Mn1–Mn1 pairs at 3.42 Å and none of the Mn2–Mn2 pairs at 4.14 Å", "energy_meV_per_magnetic_atom": 22}]}, "structure": {"cell": {"a": 3.421, "b": 4.029, "c": 8.098}, "sites": [["Mn", "1a", 0, 0, 0], ["Mn", "2r", 0, 0.5, 0.2443], ["Pd", "1c", 0, 0, 0.5], ["Al", "1f", 0.5, 0.5, 0], ["Al", "1h", 0.5, 0.5, 0.5], ["Al", "2s", 0.5, 0, 0.2483]], "relaxed_in": "r²SCAN", "starting_structure": "a calculated one from the Alexandria database"}, "ground_state": {"method": "r²SCAN", "program": "dft", "energy_above_hull_meV_per_atom": 38}, "notes_on_the_results": {"notes": ["By their coarse meshes of k-points, the list's energies can be several meV off.", "Spins are parallel out to 2.82 Å, and opposed in all of the Mn1–Mn1 pairs at 3.42 Å and in all of the Mn2–Mn2 pairs at 3.42 Å. The spins form alternating (100) layers, 3.4 Å apart.", "This is the lowest state found from 25 collinear starts. The list's distances and energies, per Mn, are from rougher runs with fewer k-points, on one structure close to the final one. With the two compared states relaxed and with the full k-points, this state lies 44 meV per Mn below parallel spins. The list leaves out further states, from +17.5 up."]}}